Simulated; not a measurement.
{"material": "amorphous Al₀.₈Hf₀.₂O₀.₉₇N₀.₄₂ on GaN", "family": "amorphous insulators on GaN and silicon carbide", "design": {"channel": "GaN", "host": "Al", "guest": "Hf", "share": 0.2, "nitrogen": 0.3}, "what": "one periodic stack of amorphous Al₀.₈Hf₀.₂O₀.₉₇N₀.₄₂ and GaN(0001), with two interfaces", "formula": "Al43Ga120Hf11H18N145O58", "method": "Quenched from the melt with the learned potential PET-MAD, and partly relaxed in r²SCAN with the channel's inner planes held. The barriers use this stack's line-up, HSE06 edges for the channel, and dielectric-dependent PBE0 edges for the vibrating glass. The channel is two mirrored halves, whose backs are capped with hydrogen and face each other across a gap.", "check_against_measurements": {"summary": "Barriers for holes were compared with 18 photoemission values from three groups, mostly of simple oxides on GaN. A change of insulator within one group's values was 0.63 eV off, against 1.03 eV for predicting no change, but among the metal oxides alone it was hardly better than predicting no change. Barriers for electrons failed the same check (1.6 eV off, no better than no change), and oxynitrides, the interface's own dipole and the other properties are unchecked.", "properties": {"barrier for holes": {"bar": "missed, with an error in a change of 0.63 eV, where 0.5 was allowed and predicting no change gives 1.03", "least_change_taken_as_resolved": "0.65 eV"}}, "failed": {"barrier for electrons": "an error in a change of 1.63 eV, against a bar of 0.50 and 1.60 for predicting no change"}}, "known_limit": "Against 12 measured cases on GaN and SiC, ten of this method's conduction edges were within about 0.8 eV, as often high as low. MgO's was about 3 eV too low, and that of an oxide of Al and Ti 1.5 eV too high. So a change in the barrier for electrons between insulators was no better than predicting none.", "caveats": ["By our own rule, a cell is partly crystallised if its cations' strongest Bragg peak is over half a perfect crystal's. Glassy ones have 0.15 to 0.4 of it, and some lie between.", "The hybrid's gaps of these glasses can miss those of real films by about 2 eV either way. Silica's is 9.9 eV against a measured 8.9 (Afanas'ev and Stesmans, 2000), and MgO's barriers on GaN are 2.3 eV for holes and 0.1 for electrons, against a measured 1.2 and 2.8 (Supardan and colleagues, 2019)."], "against_photoemission": "This very pair wasn't compared. In the check's Al₂O₃ on GaN, the insulator's conduction edge over the channel's valence edge is 0.13 eV above the median of 3 series of measurements (whose values span 0.8 eV), and the barrier for holes is within 0.1 eV of the median of 2 series of measurements (whose values span 0.8 eV). Nitrogen moves the valence edge, and this design may miss by another amount.", "quench_ps": 13.8, "partly_crystallised": false, "strongest_bragg_peak_of_the_cations": 0.264, "barriers_ev": {"electrons": 1.768, "holes": 0.208}, "r2scan_gap_at_one_k_point_ev": 0.835, "largest_force_left_ev_angstrom": 0.096, "structure_from_learned_potential": {"lattice_angstrom": [[9.567, 5.524, 0.0], [-9.567, 5.524, 0.0], [0.0, 0.0, 46.253]], "sites_fractional": [["Ga", 0.0069, 0.5038, 0.6059], ["Ga", 0.1682, 0.8408, 0.6085], ["Ga", 0.9964, 0.0006, 0.6073], ["Ga", 0.17, 0.3365, 0.6038], ["Ga", 0.3331, 0.6764, 0.6089], ["Ga", 0.3351, 0.1689, 0.6042], ["Ga", 0.4981, 0.5007, 0.6056], ["Ga", 0.6643, 0.8333, 0.6056], ["Ga", 0.5057, 0.0077, 0.6079], ["Ga", 0.6725, 0.3367, 0.6059], ["Ga", 0.8335, 0.6711, 0.6042], ["Ga", 0.8377, 0.1717, 0.6039], ["N", 0.1682, 0.6744, 0.5932], ["N", 0.3357, 0.0027, 0.5928], ["N", 0.165, 0.1657, 0.5926], ["N", 0.3351, 0.5086, 0.5934], ["N", 0.499, 0.8375, 0.5929], ["N", 0.5036, 0.3369, 0.5927], ["N", 0.6634, 0.6654, 0.5918], ["N", 0.833, 1.0, 0.5918], ["N", 0.6692, 0.1703, 0.5915], ["N", 0.8395, 0.5055, 0.593], ["N", 0.0019, 0.8384, 0.5928], ["N", 0.0057, 0.3393, 0.5911], ["Ga", 0.1674, 0.6681, 0.5509], ["Ga", 0.3338, 0.9993, 0.5506], ["Ga", 0.1656, 0.1655, 0.5501], ["Ga", 0.334, 0.5025, 0.5505], ["Ga", 0.4994, 0.8339, 0.5508], ["Ga", 0.501, 0.334, 0.5501], ["Ga", 0.666, 0.6667, 0.5498], ["Ga", 0.8335, 0.9996, 0.55], ["Ga", 0.6661, 0.1663, 0.55], ["Ga", 0.8345, 0.5005, 0.5504], ["Ga", 0.0013, 0.8347, 0.5505], ["Ga", 0.0003, 0.3342, 0.5494], ["N", 0.0, 0.5, 0.5366], ["N", 0.1667, 0.8333, 0.5366], ["N", 0.0, 0.0, 0.5366], ["N", 0.1667, 0.3333, 0.5366], ["N", 0.3333, 0.6667, 0.5366], ["N", 0.3333, 0.1667, 0.5366], ["N", 0.5, 0.5, 0.5366], ["N", 0.6667, 0.8333, 0.5366], ["N", 0.5, 0.0, 0.5366], ["N", 0.6667, 0.3333, 0.5366], ["N", 0.8333, 0.6667, 0.5366], ["N", 0.8333, 0.1667, 0.5366], ["Ga", 0.0, 0.5, 0.4943], ["Ga", 0.1667, 0.8333, 0.4943], ["Ga", 0.0, 0.0, 0.4943], ["Ga", 0.1667, 0.3333, 0.4943], ["Ga", 0.3333, 0.6667, 0.4943], ["Ga", 0.3333, 0.1667, 0.4943], ["Ga", 0.5, 0.5, 0.4943], ["Ga", 0.6667, 0.8333, 0.4943], ["Ga", 0.5, 0.0, 0.4943], ["Ga", 0.6667, 0.3333, 0.4943], ["Ga", 0.8333, 0.6667, 0.4943], ["Ga", 0.8333, 0.1667, 0.4943], ["N", 0.1667, 0.6667, 0.4805], ["N", 0.3333, 1.0, 0.4805], ["N", 0.1667, 0.1667, 0.4805], ["N", 0.3333, 0.5, 0.4805], ["N", 0.5, 0.8333, 0.4805], ["N", 0.5, 0.3333, 0.4805], ["N", 0.6667, 0.6667, 0.4805], ["N", 0.8333, 1.0, 0.4805], ["N", 0.6667, 0.1667, 0.4805], ["N", 0.8333, 0.5, 0.4805], ["N", 0.0, 0.8333, 0.4805], ["N", 1.0, 0.3333, 0.4805], ["Ga", 0.1667, 0.6667, 0.4382], ["Ga", 0.3333, 1.0, 0.4382], ["Ga", 0.1667, 0.1667, 0.4382], ["Ga", 0.3333, 0.5, 0.4382], ["Ga", 0.5, 0.8333, 0.4382], ["Ga", 0.5, 0.3333, 0.4382], ["Ga", 0.6667, 0.6667, 0.4382], ["Ga", 0.8333, 1.0, 0.4382], ["Ga", 0.6667, 0.1667, 0.4382], ["Ga", 0.8333, 0.5, 0.4382], ["Ga", 0.0, 0.8333, 0.4382], ["Ga", 1.0, 0.3333, 0.4382], ["N", 0.0, 0.5, 0.4243], ["N", 0.1667, 0.8333, 0.4243], ["N", 0.0, 0.0, 0.4243], ["N", 0.1667, 0.3333, 0.4243], ["N", 0.3333, 0.6667, 0.4243], ["N", 0.3333, 0.1667, 0.4243], ["N", 0.5, 0.5, 0.4243], ["N", 0.6667, 0.8333, 0.4243], ["N", 0.5, 0.0, 0.4243], ["N", 0.6667, 0.3333, 0.4243], ["N", 0.8333, 0.6667, 0.4243], ["N", 0.8333, 0.1667, 0.4243], ["Ga", 0.0, 0.5, 0.382], ["Ga", 0.1667, 0.8333, 0.382], ["Ga", 0.0, 0.0, 0.382], ["Ga", 0.1667, 0.3333, 0.382], ["Ga", 0.3333, 0.6667, 0.382], ["Ga", 0.3333, 0.1667, 0.382], ["Ga", 0.5, 0.5, 0.382], ["Ga", 0.6667, 0.8333, 0.382], ["Ga", 0.5, 0.0, 0.382], ["Ga", 0.6667, 0.3333, 0.382], ["Ga", 0.8333, 0.6667, 0.382], ["Ga", 0.8333, 0.1667, 0.382], ["N", 0.1667, 0.6667, 0.3682], ["N", 0.3333, 1.0, 0.3682], ["N", 0.1667, 0.1667, 0.3682], ["N", 0.3333, 0.5, 0.3682], ["N", 0.5, 0.8333, 0.3682], ["N", 0.5, 0.3333, 0.3682], ["N", 0.6667, 0.6667, 0.3682], ["N", 0.8333, 1.0, 0.3682], ["N", 0.6667, 0.1667, 0.3682], ["N", 0.8333, 0.5, 0.3682], ["N", 0.0, 0.8333, 0.3682], ["N", 1.0, 0.3333, 0.3682], ["H", 0.3333, 1.0, 0.3461], ["H", 0.1667, 0.1667, 0.3461], ["H", 0.3333, 0.5, 0.3461], ["H", 0.5, 0.8333, 0.3461], ["H", 0.6667, 0.6667, 0.3461], ["H", 0.6667, 0.1667, 0.3461], ["H", 0.8333, 0.5, 0.3461], ["H", 0.0, 0.8333, 0.3461], ["H", 1.0, 0.3333, 0.3461], ["Ga", 0.005, 0.5022, 0.9958], ["Ga", 0.1699, 0.8341, 0.0023], ["Ga", 0.0044, 0.9975, 0.9991], ["Ga", 0.1738, 0.3372, 0.9999], ["Ga", 0.3389, 0.6675, 0.0001], ["Ga", 0.3271, 0.1679, 0.9989], ["Ga", 0.5112, 0.5013, 0.0018], ["Ga", 0.668, 0.8418, 0.9991], ["Ga", 0.494, 0.0, 0.0012], ["Ga", 0.6691, 0.3304, 0.0006], ["Ga", 0.8368, 0.6677, 0.0027], ["Ga", 0.8352, 0.169, 0.0007], ["N", 0.1695, 0.6639, 0.0126], ["N", 0.3325, 0.0031, 0.0151], ["N", 0.1624, 0.1675, 0.0148], ["N", 0.3432, 0.5035, 0.0138], ["N", 0.5007, 0.8361, 0.0141], ["N", 0.503, 0.3315, 0.0138], ["N", 0.6714, 0.675, 0.0134], ["N", 0.8366, 0.0032, 0.0132], ["N", 0.6659, 0.1636, 0.0134], ["N", 0.8375, 0.4979, 0.0133], ["N", 0.0027, 0.8319, 0.0155], ["N", 0.0027, 0.3372, 0.0127], ["Ga", 0.1664, 0.6654, 0.0557], ["Ga", 0.3332, 0.0009, 0.0567], ["Ga", 0.166, 0.1665, 0.0562], ["Ga", 0.3342, 0.5002, 0.0563], ["Ga", 0.5002, 0.8336, 0.0562], ["Ga", 0.4997, 0.3321, 0.0562], ["Ga", 0.6673, 0.6684, 0.0563], ["Ga", 0.8344, 0.0004, 0.0557], ["Ga", 0.6666, 0.166, 0.0563], ["Ga", 0.8348, 0.4993, 0.0559], ["Ga", 0.0007, 0.8341, 0.0569], ["Ga", 0.0009, 0.3345, 0.0554], ["N", 0.0, 0.5, 0.07], ["N", 0.1667, 0.8333, 0.07], ["N", 0.0, 0.0, 0.07], ["N", 0.1667, 0.3333, 0.07], ["N", 0.3333, 0.6667, 0.07], ["N", 0.3333, 0.1667, 0.07], ["N", 0.5, 0.5, 0.07], ["N", 0.6667, 0.8333, 0.07], ["N", 0.5, 0.0, 0.07], ["N", 0.6667, 0.3333, 0.07], ["N", 0.8333, 0.6667, 0.07], ["N", 0.8333, 0.1667, 0.07], ["Ga", 0.0, 0.5, 0.1123], ["Ga", 0.1667, 0.8333, 0.1123], ["Ga", 0.0, 0.0, 0.1123], ["Ga", 0.1667, 0.3333, 0.1123], ["Ga", 0.3333, 0.6667, 0.1123], ["Ga", 0.3333, 0.1667, 0.1123], ["Ga", 0.5, 0.5, 0.1123], ["Ga", 0.6667, 0.8333, 0.1123], ["Ga", 0.5, 0.0, 0.1123], ["Ga", 0.6667, 0.3333, 0.1123], ["Ga", 0.8333, 0.6667, 0.1123], ["Ga", 0.8333, 0.1667, 0.1123], ["N", 0.1667, 0.6667, 0.1261], ["N", 0.3333, 1.0, 0.1261], ["N", 0.1667, 0.1667, 0.1261], ["N", 0.3333, 0.5, 0.1261], ["N", 0.5, 0.8333, 0.1261], ["N", 0.5, 0.3333, 0.1261], ["N", 0.6667, 0.6667, 0.1261], ["N", 0.8333, 1.0, 0.1261], ["N", 0.6667, 0.1667, 0.1261], ["N", 0.8333, 0.5, 0.1261], ["N", 0.0, 0.8333, 0.1261], ["N", 1.0, 0.3333, 0.1261], ["Ga", 0.1667, 0.6667, 0.1685], ["Ga", 0.3333, 1.0, 0.1685], ["Ga", 0.1667, 0.1667, 0.1685], ["Ga", 0.3333, 0.5, 0.1685], ["Ga", 0.5, 0.8333, 0.1685], ["Ga", 0.5, 0.3333, 0.1685], ["Ga", 0.6667, 0.6667, 0.1685], ["Ga", 0.8333, 1.0, 0.1685], ["Ga", 0.6667, 0.1667, 0.1685], ["Ga", 0.8333, 0.5, 0.1685], ["Ga", 0.0, 0.8333, 0.1685], ["Ga", 1.0, 0.3333, 0.1685], ["N", 0.0, 0.5, 0.1823], ["N", 0.1667, 0.8333, 0.1823], ["N", 0.0, 0.0, 0.1823], ["N", 0.1667, 0.3333, 0.1823], ["N", 0.3333, 0.6667, 0.1823], ["N", 0.3333, 0.1667, 0.1823], ["N", 0.5, 0.5, 0.1823], ["N", 0.6667, 0.8333, 0.1823], ["N", 0.5, 0.0, 0.1823], ["N", 0.6667, 0.3333, 0.1823], ["N", 0.8333, 0.6667, 0.1823], ["N", 0.8333, 0.1667, 0.1823], ["Ga", 0.0, 0.5, 0.2246], ["Ga", 0.1667, 0.8333, 0.2246], ["Ga", 0.0, 0.0, 0.2246], ["Ga", 0.1667, 0.3333, 0.2246], ["Ga", 0.3333, 0.6667, 0.2246], ["Ga", 0.3333, 0.1667, 0.2246], ["Ga", 0.5, 0.5, 0.2246], ["Ga", 0.6667, 0.8333, 0.2246], ["Ga", 0.5, 0.0, 0.2246], ["Ga", 0.6667, 0.3333, 0.2246], ["Ga", 0.8333, 0.6667, 0.2246], ["Ga", 0.8333, 0.1667, 0.2246], ["N", 0.1667, 0.6667, 0.2384], ["N", 0.3333, 1.0, 0.2384], ["N", 0.1667, 0.1667, 0.2384], ["N", 0.3333, 0.5, 0.2384], ["N", 0.5, 0.8333, 0.2384], ["N", 0.5, 0.3333, 0.2384], ["N", 0.6667, 0.6667, 0.2384], ["N", 0.8333, 1.0, 0.2384], ["N", 0.6667, 0.1667, 0.2384], ["N", 0.8333, 0.5, 0.2384], ["N", 0.0, 0.8333, 0.2384], ["N", 1.0, 0.3333, 0.2384], ["H", 0.3333, 1.0, 0.2605], ["H", 0.1667, 0.1667, 0.2605], ["H", 0.3333, 0.5, 0.2605], ["H", 0.5, 0.8333, 0.2605], ["H", 0.6667, 0.6667, 0.2605], ["H", 0.6667, 0.1667, 0.2605], ["H", 0.8333, 0.5, 0.2605], ["H", 0.0, 0.8333, 0.2605], ["H", 1.0, 0.3333, 0.2605], ["N", 0.8751, 0.7116, 0.7592], ["Al", 0.3275, 0.0548, 0.7681], ["O", 0.7636, 0.0554, 0.9036], ["O", 0.1349, 0.3158, 0.75], ["O", 0.8565, 0.326, 0.808], ["N", 0.2779, 0.4324, 0.8574], ["N", 0.2905, 0.9958, 0.9084], ["Al", 0.3066, 0.6764, 0.7951], ["N", 0.6547, 0.5552, 0.8122], ["Al", 0.2657, 0.447, 0.8179], ["O", 0.9878, 0.5505, 0.8627], ["O", 0.9004, 0.3363, 0.9118], ["O", 0.9643, 0.6259, 0.6766], ["O", 0.8154, 0.6834, 0.6439], ["N", 0.1925, 0.3609, 0.9594], ["Al", 0.6624, 0.0103, 0.7246], ["O", 0.4731, 0.8897, 0.7165], ["O", 0.5347, 0.7005, 0.6955], ["N", 0.4804, 0.8785, 0.9053], ["O", 0.7009, 0.3232, 0.8494], ["Al", 0.7371, 0.2427, 0.9344], ["N", 0.1882, 0.2598, 0.8096], ["O", 0.6557, 0.8884, 0.9594], ["Al", 0.7052, 0.1779, 0.6641], ["O", 0.1783, 0.3279, 0.6447], ["O", 0.1512, 0.8471, 0.8493], ["Al", 0.1982, 0.2113, 0.9381], ["N", 0.9731, 0.9454, 0.9599], ["O", 0.163, 0.8348, 0.9618], ["O", 0.6584, 0.0172, 0.853], ["O", 0.6728, 0.4889, 0.6905], ["O", 0.8533, 0.7226, 0.8597], ["N", 0.3521, 0.055, 0.6993], ["Hf", 0.6234, 0.8564, 0.8847], ["O", 0.5207, 0.3818, 0.8674], ["Al", 0.5723, 0.9034, 0.8237], ["O", 0.4079, 0.5864, 0.7991], ["Al", 0.0252, 0.3297, 0.658], ["Al", 0.3109, 0.9337, 0.8284], ["N", 0.7463, 0.5039, 0.9078], ["Al", 0.9853, 0.4732, 0.8268], ["O", 0.4768, 0.4792, 0.6473], ["O", 0.0546, 0.4982, 0.6458], ["Hf", 0.8476, 0.9873, 0.9363], ["Al", 0.9844, 0.6998, 0.8466], ["Al", 0.3247, 0.3207, 0.6593], ["O", 0.162, 0.5347, 0.8133], ["Hf", 0.9808, 0.8242, 0.6723], ["Al", 0.5491, 0.4409, 0.7801], ["O", 0.0362, 0.3114, 0.6956], ["Al", 0.3441, 0.6173, 0.876], ["N", 0.2924, 0.1459, 0.9601], ["Al", 0.2438, 0.1188, 0.7122], ["N", 0.1723, 0.8572, 0.6501], ["Al", 0.5975, 0.3898, 0.8334], ["N", 0.0279, 0.1787, 0.9199], ["Al", 0.7007, 0.4985, 0.9457], ["O", 0.2173, 0.8944, 0.7501], ["Hf", 0.6471, 0.6485, 0.669], ["N", 0.6598, 0.8293, 0.6464], ["Al", 0.7701, 0.9651, 0.7786], ["Hf", 0.019, 0.902, 0.7497], ["O", 0.6526, 0.8776, 0.7488], ["N", 0.7803, 0.176, 0.7425], ["O", 0.3819, 0.6822, 0.9598], ["O", 0.7096, 0.339, 0.6447], ["O", 0.551, 0.5085, 0.9603], ["Al", 0.9069, 0.3181, 0.7196], ["O", 0.9554, 0.6129, 0.8125], ["Al", 0.2929, 0.1753, 0.8233], ["Al", 0.347, 0.0296, 0.6607], ["O", 0.1876, 0.1274, 0.8569], ["O", 0.0009, 0.4841, 0.7347], ["O", 0.6082, 0.196, 0.9063], ["Al", 0.4582, 0.0289, 0.8917], ["Hf", 0.4771, 0.6808, 0.7368], ["O", 0.2757, 0.281, 0.6965], ["Al", 0.1195, 0.244, 0.849], ["O", 0.8458, 0.6486, 0.9624], ["N", 0.9525, 0.2382, 0.8538], ["Al", 0.3158, 0.8985, 0.7184], ["N", 0.7034, 0.426, 0.766], ["Al", 0.818, 0.591, 0.7897], ["O", 0.992, 0.7361, 0.9128], ["Al", 0.5754, 0.6664, 0.8203], ["Hf", 0.7033, 0.2356, 0.7741], ["Al", 0.7829, 0.183, 0.835], ["O", 0.3333, 0.1753, 0.6451], ["O", 0.5015, 0.1123, 0.7667], ["O", 0.8392, 0.189, 0.9587], ["Al", 0.9994, 0.8029, 0.9484], ["O", 0.3329, 0.3353, 0.9148], ["Hf", 0.5149, 0.8566, 0.6712], ["Al", 0.4057, 0.4283, 0.8831], ["O", 0.2066, 0.7296, 0.7024], ["Al", 0.6492, 0.3479, 0.8851], ["O", 0.2856, 0.5413, 0.7153], ["O", 0.2559, 0.0214, 0.8031], ["O", 0.801, 0.3215, 0.6907], ["Al", 0.1729, 0.6006, 0.7297], ["N", 0.9531, 0.0179, 0.7713], ["O", 0.9611, 0.978, 0.6489], ["O", 0.6693, 0.832, 0.8047], ["Al", 0.0213, 0.3243, 0.9442], ["O", 0.4551, 0.9816, 0.9608], ["N", 0.8607, 0.1807, 0.644], ["Al", 0.8212, 0.6908, 0.896], ["O", 0.3251, 0.7105, 0.6491], ["N", 0.5135, 0.032, 0.6491], ["O", 0.3888, 0.8463, 0.8105], ["Al", 0.3052, 0.0004, 0.9464], ["Al", 0.8017, 0.464, 0.6728], ["O", 0.4591, 0.298, 0.807], ["O", 0.017, 0.4866, 0.9546], ["O", 0.3014, 0.6865, 0.7579], ["Al", 0.1123, 0.1885, 0.7736], ["Al", 0.2335, 0.0073, 0.8735], ["O", 0.7002, 0.0667, 0.8006], ["Hf", 0.3912, 0.5158, 0.9403], ["O", 0.2372, 0.1376, 0.7519], ["N", 0.4703, 0.6048, 0.9014], ["N", 0.541, 0.5444, 0.7488], ["Al", 0.9207, 0.2008, 0.8919], ["O", 0.7765, 0.8196, 0.9082], ["O", 0.6905, 0.34, 0.9594], ["N", 0.7084, 0.0252, 0.687], ["O", 0.0665, 0.9688, 0.7075], ["Al", 0.8158, 0.005, 0.6591], ["Al", 0.1912, 0.3603, 0.7156], ["Hf", 0.015, 0.5601, 0.9074], ["O", 0.2001, 0.5973, 0.8979], ["N", 0.4074, 0.0663, 0.8544], ["Al", 0.4873, 0.8536, 0.944], ["Al", 0.1495, 0.6796, 0.6646], ["O", 0.807, 0.75, 0.6991], ["Hf", 0.7237, 0.5692, 0.732], ["N", 0.5016, 0.7357, 0.849]]}, "structure_after_r2scan": {"lattice_angstrom": [[9.567, 5.524, 0.0], [-9.567, 5.524, 0.0], [0.0, 0.0, 46.253]], "sites_fractional": [["Ga", 0.0038, 0.499, 0.606], ["Ga", 0.1648, 0.8361, 0.6086], ["Ga", 0.993, 0.9964, 0.6076], ["Ga", 0.167, 0.3328, 0.6042], ["Ga", 0.33, 0.6721, 0.6087], ["Ga", 0.3321, 0.1647, 0.6045], ["Ga", 0.4949, 0.496, 0.6062], ["Ga", 0.6605, 0.8281, 0.6061], ["Ga", 0.5021, 0.0036, 0.6083], ["Ga", 0.6698, 0.3325, 0.606], ["Ga", 0.8297, 0.6667, 0.6045], ["Ga", 0.8338, 0.1666, 0.6042], ["N", 0.1652, 0.6698, 0.5931], ["N", 0.3326, 0.9989, 0.5928], ["N", 0.1624, 0.1624, 0.5927], ["N", 0.3324, 0.5044, 0.5935], ["N", 0.4962, 0.8339, 0.593], ["N", 0.5008, 0.333, 0.5928], ["N", 0.6598, 0.6609, 0.5919], ["N", 0.8298, 0.9953, 0.5919], ["N", 0.6662, 0.1662, 0.5916], ["N", 0.837, 0.5019, 0.593], ["N", 0.9985, 0.8344, 0.593], ["N", 0.0025, 0.3347, 0.5912], ["Ga", 0.167, 0.6677, 0.551], ["Ga", 0.3335, 0.999, 0.5508], ["Ga", 0.1653, 0.1652, 0.5503], ["Ga", 0.3338, 0.5021, 0.5507], ["Ga", 0.4992, 0.8337, 0.551], ["Ga", 0.5007, 0.3337, 0.5504], ["Ga", 0.6655, 0.6662, 0.5501], ["Ga", 0.833, 0.999, 0.5503], ["Ga", 0.6657, 0.1658, 0.5502], ["Ga", 0.8342, 0.5002, 0.5505], ["Ga", 0.0008, 0.8342, 0.5508], ["Ga", 0.0001, 0.3338, 0.5496], ["N", 0.0, 0.5, 0.5366], ["N", 0.1667, 0.8333, 0.5366], ["N", 0.0, 0.0, 0.5366], ["N", 0.1667, 0.3333, 0.5366], ["N", 0.3333, 0.6667, 0.5366], ["N", 0.3333, 0.1667, 0.5366], ["N", 0.5, 0.5, 0.5366], ["N", 0.6667, 0.8333, 0.5366], ["N", 0.5, 0.0, 0.5366], ["N", 0.6667, 0.3333, 0.5366], ["N", 0.8333, 0.6667, 0.5366], ["N", 0.8333, 0.1667, 0.5366], ["Ga", 0.0, 0.5, 0.4943], ["Ga", 0.1667, 0.8333, 0.4943], ["Ga", 0.0, 0.0, 0.4943], ["Ga", 0.1667, 0.3333, 0.4943], ["Ga", 0.3333, 0.6667, 0.4943], ["Ga", 0.3333, 0.1667, 0.4943], ["Ga", 0.5, 0.5, 0.4943], ["Ga", 0.6667, 0.8333, 0.4943], ["Ga", 0.5, 0.0, 0.4943], ["Ga", 0.6667, 0.3333, 0.4943], ["Ga", 0.8333, 0.6667, 0.4943], ["Ga", 0.8333, 0.1667, 0.4943], ["N", 0.1667, 0.6667, 0.4805], ["N", 0.3333, 1.0, 0.4805], ["N", 0.1667, 0.1667, 0.4805], ["N", 0.3333, 0.5, 0.4805], ["N", 0.5, 0.8333, 0.4805], ["N", 0.5, 0.3333, 0.4805], ["N", 0.6667, 0.6667, 0.4805], ["N", 0.8333, 1.0, 0.4805], ["N", 0.6667, 0.1667, 0.4805], ["N", 0.8333, 0.5, 0.4805], ["N", 0.0, 0.8333, 0.4805], ["N", 1.0, 0.3333, 0.4805], ["Ga", 0.1667, 0.6667, 0.4382], ["Ga", 0.3333, 1.0, 0.4382], ["Ga", 0.1667, 0.1667, 0.4382], ["Ga", 0.3333, 0.5, 0.4382], ["Ga", 0.5, 0.8333, 0.4382], ["Ga", 0.5, 0.3333, 0.4382], ["Ga", 0.6667, 0.6667, 0.4382], ["Ga", 0.8333, 1.0, 0.4382], ["Ga", 0.6667, 0.1667, 0.4382], ["Ga", 0.8333, 0.5, 0.4382], ["Ga", 0.0, 0.8333, 0.4382], ["Ga", 1.0, 0.3333, 0.4382], ["N", 0.0, 0.5, 0.4243], ["N", 0.1667, 0.8333, 0.4243], ["N", 0.0, 0.0, 0.4243], ["N", 0.1667, 0.3333, 0.4243], ["N", 0.3333, 0.6667, 0.4243], ["N", 0.3333, 0.1667, 0.4243], ["N", 0.5, 0.5, 0.4243], ["N", 0.6667, 0.8333, 0.4243], ["N", 0.5, 0.0, 0.4243], ["N", 0.6667, 0.3333, 0.4243], ["N", 0.8333, 0.6667, 0.4243], ["N", 0.8333, 0.1667, 0.4243], ["Ga", 0.0, 0.5, 0.382], ["Ga", 0.1667, 0.8333, 0.382], ["Ga", 0.0, 0.0, 0.382], ["Ga", 0.1667, 0.3333, 0.382], ["Ga", 0.3333, 0.6667, 0.382], ["Ga", 0.3333, 0.1667, 0.382], ["Ga", 0.5, 0.5, 0.382], ["Ga", 0.6667, 0.8333, 0.382], ["Ga", 0.5, 0.0, 0.382], ["Ga", 0.6667, 0.3333, 0.382], ["Ga", 0.8333, 0.6667, 0.382], ["Ga", 0.8333, 0.1667, 0.382], ["N", 0.1667, 0.6667, 0.3682], ["N", 0.3333, 1.0, 0.3682], ["N", 0.1667, 0.1667, 0.3682], ["N", 0.3333, 0.5, 0.3682], ["N", 0.5, 0.8333, 0.3682], ["N", 0.5, 0.3333, 0.3682], ["N", 0.6667, 0.6667, 0.3682], ["N", 0.8333, 1.0, 0.3682], ["N", 0.6667, 0.1667, 0.3682], ["N", 0.8333, 0.5, 0.3682], ["N", 0.0, 0.8333, 0.3682], ["N", 1.0, 0.3333, 0.3682], ["H", 0.3333, 1.0, 0.3461], ["H", 0.1667, 0.1667, 0.3461], ["H", 0.3333, 0.5, 0.3461], ["H", 0.5, 0.8333, 0.3461], ["H", 0.6667, 0.6667, 0.3461], ["H", 0.6667, 0.1667, 0.3461], ["H", 0.8333, 0.5, 0.3461], ["H", 0.0, 0.8333, 0.3461], ["H", 1.0, 0.3333, 0.3461], ["Ga", 0.0035, 0.5004, 0.9959], ["Ga", 0.1695, 0.8332, 0.0024], ["Ga", 0.0041, 0.9959, 0.999], ["Ga", 0.1721, 0.336, 0.0001], ["Ga", 0.3383, 0.6665, 0.0002], ["Ga", 0.326, 0.1665, 0.9989], ["Ga", 0.5097, 0.5005, 0.0017], ["Ga", 0.6674, 0.8406, 0.9997], ["Ga", 0.4934, 0.999, 0.0015], ["Ga", 0.6684, 0.3298, 0.001], ["Ga", 0.8365, 0.6671, 0.0027], ["Ga", 0.8338, 0.168, 0.0007], ["N", 0.1688, 0.6627, 0.0127], ["N", 0.332, 0.0019, 0.0154], ["N", 0.1616, 0.1667, 0.015], ["N", 0.3425, 0.5028, 0.0141], ["N", 0.5, 0.8352, 0.0145], ["N", 0.5024, 0.3313, 0.0139], ["N", 0.6708, 0.6737, 0.0136], ["N", 0.8363, 0.0027, 0.0134], ["N", 0.6651, 0.163, 0.0137], ["N", 0.837, 0.4972, 0.0137], ["N", 0.0025, 0.8307, 0.0157], ["N", 0.0012, 0.3361, 0.013], ["Ga", 0.1662, 0.6651, 0.0555], ["Ga", 0.333, 0.0008, 0.0567], ["Ga", 0.1657, 0.1664, 0.0561], ["Ga", 0.3342, 0.5002, 0.0562], ["Ga", 0.4999, 0.8335, 0.0563], ["Ga", 0.4996, 0.3321, 0.0561], ["Ga", 0.6671, 0.6682, 0.0562], ["Ga", 0.8345, 0.0006, 0.0557], ["Ga", 0.6664, 0.166, 0.0563], ["Ga", 0.8349, 0.4993, 0.0559], ["Ga", 0.0006, 0.8339, 0.0569], ["Ga", 0.0006, 0.3344, 0.0554], ["N", 0.0, 0.5, 0.07], ["N", 0.1667, 0.8333, 0.07], ["N", 0.0, 0.0, 0.07], ["N", 0.1667, 0.3333, 0.07], ["N", 0.3333, 0.6667, 0.07], ["N", 0.3333, 0.1667, 0.07], ["N", 0.5, 0.5, 0.07], ["N", 0.6667, 0.8333, 0.07], ["N", 0.5, 0.0, 0.07], ["N", 0.6667, 0.3333, 0.07], ["N", 0.8333, 0.6667, 0.07], ["N", 0.8333, 0.1667, 0.07], ["Ga", 0.0, 0.5, 0.1123], ["Ga", 0.1667, 0.8333, 0.1123], ["Ga", 0.0, 0.0, 0.1123], ["Ga", 0.1667, 0.3333, 0.1123], ["Ga", 0.3333, 0.6667, 0.1123], ["Ga", 0.3333, 0.1667, 0.1123], ["Ga", 0.5, 0.5, 0.1123], ["Ga", 0.6667, 0.8333, 0.1123], ["Ga", 0.5, 0.0, 0.1123], ["Ga", 0.6667, 0.3333, 0.1123], ["Ga", 0.8333, 0.6667, 0.1123], ["Ga", 0.8333, 0.1667, 0.1123], ["N", 0.1667, 0.6667, 0.1261], ["N", 0.3333, 1.0, 0.1261], ["N", 0.1667, 0.1667, 0.1261], ["N", 0.3333, 0.5, 0.1261], ["N", 0.5, 0.8333, 0.1261], ["N", 0.5, 0.3333, 0.1261], ["N", 0.6667, 0.6667, 0.1261], ["N", 0.8333, 1.0, 0.1261], ["N", 0.6667, 0.1667, 0.1261], ["N", 0.8333, 0.5, 0.1261], ["N", 0.0, 0.8333, 0.1261], ["N", 1.0, 0.3333, 0.1261], ["Ga", 0.1667, 0.6667, 0.1685], ["Ga", 0.3333, 1.0, 0.1685], ["Ga", 0.1667, 0.1667, 0.1685], ["Ga", 0.3333, 0.5, 0.1685], ["Ga", 0.5, 0.8333, 0.1685], ["Ga", 0.5, 0.3333, 0.1685], ["Ga", 0.6667, 0.6667, 0.1685], ["Ga", 0.8333, 1.0, 0.1685], ["Ga", 0.6667, 0.1667, 0.1685], ["Ga", 0.8333, 0.5, 0.1685], ["Ga", 0.0, 0.8333, 0.1685], ["Ga", 1.0, 0.3333, 0.1685], ["N", 0.0, 0.5, 0.1823], ["N", 0.1667, 0.8333, 0.1823], ["N", 0.0, 0.0, 0.1823], ["N", 0.1667, 0.3333, 0.1823], ["N", 0.3333, 0.6667, 0.1823], ["N", 0.3333, 0.1667, 0.1823], ["N", 0.5, 0.5, 0.1823], ["N", 0.6667, 0.8333, 0.1823], ["N", 0.5, 0.0, 0.1823], ["N", 0.6667, 0.3333, 0.1823], ["N", 0.8333, 0.6667, 0.1823], ["N", 0.8333, 0.1667, 0.1823], ["Ga", 0.0, 0.5, 0.2246], ["Ga", 0.1667, 0.8333, 0.2246], ["Ga", 0.0, 0.0, 0.2246], ["Ga", 0.1667, 0.3333, 0.2246], ["Ga", 0.3333, 0.6667, 0.2246], ["Ga", 0.3333, 0.1667, 0.2246], ["Ga", 0.5, 0.5, 0.2246], ["Ga", 0.6667, 0.8333, 0.2246], ["Ga", 0.5, 0.0, 0.2246], ["Ga", 0.6667, 0.3333, 0.2246], ["Ga", 0.8333, 0.6667, 0.2246], ["Ga", 0.8333, 0.1667, 0.2246], ["N", 0.1667, 0.6667, 0.2384], ["N", 0.3333, 1.0, 0.2384], ["N", 0.1667, 0.1667, 0.2384], ["N", 0.3333, 0.5, 0.2384], ["N", 0.5, 0.8333, 0.2384], ["N", 0.5, 0.3333, 0.2384], ["N", 0.6667, 0.6667, 0.2384], ["N", 0.8333, 1.0, 0.2384], ["N", 0.6667, 0.1667, 0.2384], ["N", 0.8333, 0.5, 0.2384], ["N", 0.0, 0.8333, 0.2384], ["N", 1.0, 0.3333, 0.2384], ["H", 0.3333, 1.0, 0.2605], ["H", 0.1667, 0.1667, 0.2605], ["H", 0.3333, 0.5, 0.2605], ["H", 0.5, 0.8333, 0.2605], ["H", 0.6667, 0.6667, 0.2605], ["H", 0.6667, 0.1667, 0.2605], ["H", 0.8333, 0.5, 0.2605], ["H", 0.0, 0.8333, 0.2605], ["H", 1.0, 0.3333, 0.2605], ["N", 0.8602, 0.6956, 0.7596], ["Al", 0.3172, 0.038, 0.7683], ["O", 0.7616, 0.042, 0.9032], ["O", 0.1154, 0.2939, 0.7497], ["O", 0.8474, 0.3011, 0.8095], ["N", 0.2711, 0.4192, 0.8574], ["N", 0.2944, 0.9917, 0.9086], ["Al", 0.2891, 0.6586, 0.7951], ["N", 0.6389, 0.5431, 0.8124], ["Al", 0.2453, 0.4294, 0.8182], ["O", 0.9873, 0.5444, 0.8636], ["O", 0.9008, 0.3298, 0.912], ["O", 0.9582, 0.6175, 0.6767], ["O", 0.8073, 0.6732, 0.644], ["N", 0.1893, 0.3579, 0.9599], ["Al", 0.6539, 0.9994, 0.725], ["O", 0.4661, 0.8816, 0.7164], ["O", 0.5239, 0.6881, 0.6957], ["N", 0.4835, 0.873, 0.9062], ["O", 0.711, 0.3488, 0.8498], ["Al", 0.738, 0.2451, 0.9348], ["N", 0.1745, 0.2431, 0.8098], ["O", 0.6546, 0.8863, 0.9605], ["Al", 0.6984, 0.1687, 0.6645], ["O", 0.1718, 0.3202, 0.645], ["O", 0.1481, 0.8371, 0.8493], ["Al", 0.1942, 0.2067, 0.9389], ["N", 0.9692, 0.9387, 0.9603], ["O", 0.1614, 0.8315, 0.9622], ["O", 0.6662, 0.9962, 0.8515], ["O", 0.6655, 0.4783, 0.6906], ["O", 0.8506, 0.7161, 0.8603], ["N", 0.3422, 0.0431, 0.6997], ["Hf", 0.6174, 0.8398, 0.8851], ["O", 0.509, 0.3655, 0.8687], ["Al", 0.5596, 0.8838, 0.8237], ["O", 0.3881, 0.5672, 0.7992], ["Al", 0.0178, 0.3215, 0.6582], ["Al", 0.3081, 0.9207, 0.8285], ["N", 0.7449, 0.4989, 0.9088], ["Al", 0.9639, 0.4565, 0.8283], ["O", 0.4697, 0.4695, 0.6477], ["O", 0.0496, 0.4908, 0.6458], ["Hf", 0.843, 0.9791, 0.9365], ["Al", 0.9802, 0.691, 0.8472], ["Al", 0.3169, 0.3114, 0.66], ["O", 0.1437, 0.5189, 0.8139], ["Hf", 0.974, 0.8149, 0.6725], ["Al", 0.5365, 0.4256, 0.7808], ["O", 0.0258, 0.3011, 0.6957], ["Al", 0.3367, 0.6033, 0.8755], ["N", 0.289, 0.141, 0.9605], ["Al", 0.2329, 0.1054, 0.7129], ["N", 0.1671, 0.8487, 0.6502], ["Al", 0.5876, 0.3838, 0.8344], ["N", 0.0243, 0.1715, 0.9209], ["Al", 0.6977, 0.4955, 0.9463], ["O", 0.2061, 0.8787, 0.7499], ["Hf", 0.6408, 0.6394, 0.67], ["N", 0.6537, 0.8205, 0.6469], ["Al", 0.7571, 0.9375, 0.7784], ["Hf", 0.0067, 0.8833, 0.7498], ["O", 0.6448, 0.862, 0.7477], ["N", 0.7685, 0.167, 0.7425], ["O", 0.3822, 0.6797, 0.9603], ["O", 0.7059, 0.332, 0.6445], ["O", 0.5481, 0.507, 0.9605], ["Al", 0.8968, 0.3081, 0.7199], ["O", 0.9399, 0.5977, 0.8135], ["Al", 0.2818, 0.1632, 0.8217], ["Al", 0.3408, 0.0219, 0.6613], ["O", 0.1939, 0.118, 0.8568], ["O", 0.9917, 0.4753, 0.7344], ["O", 0.6121, 0.1937, 0.9063], ["Al", 0.4619, 0.0221, 0.8925], ["Hf", 0.4673, 0.6643, 0.7372], ["O", 0.2646, 0.2674, 0.6969], ["Al", 0.1203, 0.2288, 0.8505], ["O", 0.8443, 0.6443, 0.9628], ["N", 0.953, 0.2166, 0.8545], ["Al", 0.3078, 0.8867, 0.7185], ["N", 0.6932, 0.4115, 0.7677], ["Al", 0.8028, 0.5789, 0.7911], ["O", 0.9916, 0.7307, 0.9131], ["Al", 0.5538, 0.6462, 0.8204], ["Hf", 0.692, 0.2187, 0.7752], ["Al", 0.7969, 0.1469, 0.832], ["O", 0.3269, 0.1676, 0.6452], ["O", 0.4913, 0.0949, 0.7675], ["O", 0.835, 0.1858, 0.959], ["Al", 0.9978, 0.798, 0.9485], ["O", 0.3262, 0.3303, 0.9155], ["Hf", 0.5071, 0.8466, 0.6719], ["Al", 0.3981, 0.4167, 0.8834], ["O", 0.2023, 0.7177, 0.7021], ["Al", 0.6492, 0.3466, 0.8852], ["O", 0.2751, 0.5247, 0.7159], ["O", 0.2499, 0.0076, 0.8035], ["O", 0.7934, 0.313, 0.6907], ["Al", 0.1648, 0.5885, 0.7295], ["N", 0.9424, 0.9971, 0.7723], ["O", 0.9549, 0.9689, 0.6488], ["O", 0.649, 0.8074, 0.8036], ["Al", 0.0179, 0.3182, 0.9441], ["O", 0.4529, 0.9781, 0.9614], ["N", 0.8543, 0.1721, 0.6442], ["Al", 0.8204, 0.6841, 0.8965], ["O", 0.3205, 0.7035, 0.6488], ["N", 0.5079, 0.0248, 0.6495], ["O", 0.3785, 0.83, 0.8096], ["Al", 0.3038, 0.9973, 0.9464], ["Al", 0.7953, 0.4555, 0.6729], ["O", 0.4498, 0.2852, 0.8078], ["O", 0.0128, 0.4814, 0.9548], ["O", 0.2913, 0.6729, 0.7578], ["Al", 0.0993, 0.1704, 0.7737], ["Al", 0.2396, 0.9977, 0.8734], ["O", 0.6969, 0.0452, 0.7992], ["Hf", 0.3874, 0.5124, 0.94], ["O", 0.2274, 0.1228, 0.7525], ["N", 0.4666, 0.596, 0.9009], ["N", 0.5306, 0.5277, 0.7487], ["Al", 0.9162, 0.1896, 0.8924], ["O", 0.7721, 0.8079, 0.9094], ["O", 0.688, 0.3377, 0.9601], ["N", 0.702, 0.016, 0.6872], ["O", 0.057, 0.9566, 0.7076], ["Al", 0.8093, 0.9959, 0.6595], ["Al", 0.1781, 0.3442, 0.716], ["Hf", 0.0144, 0.5539, 0.908], ["O", 0.198, 0.5849, 0.899], ["N", 0.4122, 0.0456, 0.8549], ["Al", 0.4873, 0.8515, 0.9448], ["Al", 0.1436, 0.6711, 0.6645], ["O", 0.8008, 0.7407, 0.6991], ["Hf", 0.7131, 0.5469, 0.7331], ["N", 0.4869, 0.7215, 0.8491]]}, "definitions": "The barrier for holes is the channel's valence edge less the insulator's, and that for electrons is the insulator's conduction edge less the channel's. By our own rule, the glass's valence edge passes over one filled level for every 20 anions, which in oxides usually puts it 0.2 to 0.7 eV under the highest, and with nitrogen can put it further. Its conduction edge passes over up to as many empty levels that are spread over fewer than ten atoms.", "run_times": ["r²SCAN and HSE06 on the channel's crystal (4 atoms): 11 s on 16 vCPUs (Intel Xeon).", "melt, quench and vibrations of the glass with PET-MAD, 6 runs (122 atoms): 2,250 to 2,827 s each on 4 vCPUs (AMD EPYC).", "r²SCAN relaxation of the glass in the DFT code, 6 runs (122 atoms): 107 to 563 s each on 16 vCPUs (AMD EPYC, Intel Xeon).", "levels of the glass in the DFT code, once with HSE06 and twice with dielectric-dependent PBE0, 6 runs (122 atoms): 237 to 898 s each on 16 vCPUs (AMD EPYC, Intel Xeon).", "melt and quench of the insulator on the channel with PET-MAD, 10 runs (305 atoms): 1,563 to 2,465 s each on 16 vCPUs (AMD EPYC).", "r²SCAN relaxation of the stack in the DFT code, 10 runs (395 atoms): 376 to 1,058 s each on 16 vCPUs (AMD EPYC, Intel Xeon)."]}